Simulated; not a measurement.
{"material": "ErAu on GaN(0001)", "family": "contacts to nitride semiconductors", "design": {"semiconductor": "GaN", "face": "(0001)", "contact": "ErAu"}, "name": "ErAu on GaN(0001)", "semiconductor": "GaN", "semiconductor_face": "(0001)", "contact": "ErAu", "contact_structure": "relaxed from COD 1510124", "contact_space_group": "Pm-3m", "spin": "none, so any magnetic order is left out", "terminating_element": null, "segregated_element": null, "method": "Periodic cells of alternating semiconductor and contact, each with two interfaces and its own orientation of the contact, which takes the strain. The learned potential PET-MAD chose each cell's endings and arrangement. Our DFT code then relaxed all but the semiconductor's middle in r²SCAN (PAW, 480 eV). A barrier joins r²SCAN's Fermi level to the bulk's HSE06 band edges through the electrostatic potential in that middle, with spin–orbit coupling in the valence edge. It is the named face's, and the interface energy is the mean of that face's and the opposite one's. The interface energy is against the bulk semiconductor and the strained contact, whose strain energy is the learned potential's, at the chemical potentials given, which are in the middle of any range that is left free, and against the pure element for any added atoms. That with no reservoir has each cell at the potentials that favour it least, of those that the two crystals allow. A relaxation has settled once its forces are under 0.12 eV/Å and the next step promises under 0.03 eV, or once they are under 0.35 eV/Å and two steps have gained under 0.03 eV.", "check_against_measurements": {"summary": "This method failed its comparison with measurements on such contacts. Against published electron barriers of 13 contacts on GaN and AlN, it was 1.16 eV off (root mean square), though studies of n-type and p-type layers differ by more than that among themselves. Within one study, the difference between two contacts was 1.00 eV off, which is worse than the 0.42 eV of predicting none. AlGaN₂, BN, most compounds and interface energies are unchecked. That comparison came before the search was made to favour stoichiometric faces, and a rerun of most of its cases was still worse than predicting none. The calculated gaps of GaN and AlN are 3.15 and 5.61 eV, against a measured 3.43 (Liu et al., MRS Proceedings) and 6.02 (Physical Review B 82, 075208, 2010). So these values are this method's, and aren't known to be a real contact's.", "properties": {}}, "known_limit": "Where our DFT code holds a lanthanide's 4f shell in the core, it uses pslibrary's PAW files with an added f projector. That projector was set by agreement with VASP, so a repeat in VASP isn't wholly independent.", "notes": ["on this polar face the barrier is rough, as the potential's slope in the semiconductor's middle is followed in a straight line to the face", "the 4f electrons of Er are held in the core, as for a trivalent atom", "every interface is clean and at 0 K; the search lets the outer 3 to 4 Å of each crystal mix, which for a reactive metal can take up most or all of the contact, as that may be only 11 Å thick", "the search is short and can miss the lowest arrangement, and the barriers have no image lowering or band bending", "the k-mesh is shifted to leave out the zone's centre, so states at a band's very edge aren't sampled; a negative barrier means that the Fermi level lies in the band, and its size is rough", "VASP supplied the band edges' small steps from the k-mesh to the true extrema, and the spin–orbit shift", "the learned potential was given Y in place of Er", "in choosing the cells, any more or less N than a stoichiometric face has was priced at whichever end of the semiconductor's range of chemical potentials favours it least", "the search could add or remove outer atoms, so the element that meets the contact needn't be the one that usually ends this face"], "caution": "Some of these results are doubtful; see the notes after them.", "electron_barrier_eV": 1.14, "hole_barrier_eV": 2.02, "hse06_band_gap_eV": 3.15, "interface_energy_J_per_m2": 0.65, "interface_energy_with_no_reservoir_J_per_m2": 1.05, "values_are": "means over the cells", "cells_without_a_result": 0, "barrier_standard_error_eV": 0.19, "barrier_standard_error_is": "from the 0.27 eV by which such a contact's cells usually scatter", "chemical_potentials_against_the_elements_eV": {"Ga": -0.65, "N": -0.65, "Er": -0.97, "Au": -0.97}, "cells": [{"contact_face": "(111)", "contact_strains_percent": [-2.6, -2.6], "area_angstrom2": 61.6, "formula": "Au18Er22Ga62N63", "electron_barrier_eV": 1.03, "hole_barrier_eV": 2.12, "interface_energy_J_per_m2": 0.53, "rough_electron_barrier_at_the_opposite_face_eV": 0.45, "k_mesh": [4, 4, 1], "largest_force_eV_per_angstrom": 0.07, "relaxation_settled": true, "thickest_mixed_layer_angstrom": 2.8, "contact_atoms": 40, "contact_atoms_over_3.6_angstrom_from_the_semiconductors": 23, "structure_from_the_learned_potential": {"lattice_angstrom": [[-1.594, 8.284, 0.0], [-6.377, -5.523, 0.0], [-2.653, -1.042, 39.501]], "species": ["Au", "Au", "Au", "Er", "Er", "Er", "Au", "Au", "Au", "N", "Er", "Er", "Er", "Er", "N", "N", "N", "N", "N", "N", "N", "Ga", "Ga", "Ga", "Ga", "Ga", "Ga", "Ga", "N", "N", "N", "N", "N", "N", "N", "Ga", "Ga", "Ga", "Ga", "Ga", "Ga", "Ga", "N", "N", "N", "N", "N", "N", "N", "Ga", "Ga", "Ga", "Ga", "Ga", "Ga", "Ga", "N", "N", "N", "N", "N", "N", "N", "Ga", "Ga", "Ga", "Ga", "Ga", "Ga", "Ga", "N", "N", "N", "N", "N", "N", "N", "Ga", "Ga", "Ga", "Ga", "Ga", "Ga", "Ga", "N", "N", "N", "N", "N", "N", "N", "Ga", "Ga", "Ga", "Ga", "Ga", "Ga", "Ga", "N", "N", "N", "N", "N", "N", "N", "Ga", "Ga", "Ga", "Ga", "Ga", "Ga", "Ga", "Ga", "Ga", "N", "Ga", "N", "N", "N", "N", "N", "Ga", "N", "Ga", "Ga", "Ga", "Ga", "N", "Ga", "N", "N", "N", "Er", "N", "N", "Ga", "Ga", "Ga", "Er", "Er", "Au", "Ga", "Au", "Au", "Er", "Er", "Er", "Au", "Au", "Au", "Er", "Er", "Er", "Au", "Au", "Au", "Er", "Er", "Er", "Au", "Au", "Au", "Er", "Er", "Er"], "cartesian_positions_angstrom": [[-3.039, 7.404, -17.407], [-6.027, -1.88, -17.216], [-4.559, 2.756, -16.483], [-1.744, 1.819, -15.884], [-4.999, 5.712, -15.804], [-6.653, 0.648, -15.544], [-2.646, 4.329, -14.718], [-1.424, -0.798, -14.578], [-5.636, -3.646, -14.282], [-5.918, 0.799, -13.514], [-5.083, 2.798, -13.171], [-4.857, -0.989, -12.594], [-1.594, 6.169, -12.36], [-1.498, 1.099, -12.284], [-3.221, 0.021, -10.864], [-4.809, 2.797, -10.84], [-0.04, -0.043, -10.885], [-4.749, -2.63, -10.742], [-3.093, 5.506, -10.722], [-1.571, 2.676, -10.694], [-6.37, -0.072, -10.722], [-4.754, 4.658, -10.175], [-1.652, -0.963, -10.036], [-3.266, 1.874, -10.062], [-6.348, 1.851, -10.096], [-6.252, -3.63, -10.042], [-4.768, -0.886, -9.864], [-1.578, 4.485, -9.984], [-4.778, 4.608, -8.17], [-3.203, 1.842, -8.126], [-1.607, -0.91, -8.116], [-6.38, 1.841, -8.154], [-6.349, -3.69, -8.115], [-4.772, -0.902, -7.995], [-1.584, 4.584, -8.067], [-4.79, 2.782, -7.48], [-1.589, 8.278, -7.471], [-3.199, 5.512, -7.471], [-4.754, -2.782, -7.439], [-6.394, 0.02, -7.426], [-3.169, 0.028, -7.414], [-1.587, 2.74, -7.455], [-4.778, -2.766, -5.506], [-6.378, 0.009, -5.497], [-3.18, 0.006, -5.492], [-4.784, 2.764, -5.533], [0.003, -0.003, -5.528], [-1.592, 2.753, -5.515], [-3.192, 5.523, -5.525], [-6.375, -3.686, -4.862], [-1.597, 4.601, -4.866], [-4.782, -0.92, -4.861], [-6.374, 1.849, -4.86], [-1.586, -0.924, -4.861], [-3.19, 1.849, -4.859], [-4.778, 4.6, -4.86], [-6.377, -3.682, -2.917], [-1.594, 4.602, -2.917], [-4.783, -0.92, -2.917], [-6.377, 1.841, -2.917], [-1.594, -0.92, -2.917], [-3.188, 1.841, -2.917], [-4.783, 4.602, -2.917], [-4.783, -2.761, -2.277], [-6.377, 0.0, -2.277], [-3.188, 0.0, -2.277], [-4.783, 2.761, -2.277], [0.0, 0.0, -2.277], [-1.594, 2.761, -2.277], [-3.188, 5.522, -2.277], [-4.783, -2.761, -0.32], [-6.377, 0.0, -0.32], [-3.188, 0.0, -0.32], [-4.783, 2.761, -0.32], [0.0, 0.0, -0.32], [-1.594, 2.761, -0.32], [-3.188, 5.522, -0.32], [-6.377, -3.682, 0.32], [-1.594, 4.602, 0.32], [-4.783, -0.92, 0.32], [-6.377, 1.841, 0.32], [-1.594, -0.92, 0.32], [-3.188, 1.841, 0.32], [-4.783, 4.602, 0.32], [-6.377, -3.682, 2.277], [-1.594, 4.602, 2.277], [-4.783, -0.92, 2.277], [-6.377, 1.841, 2.277], [-1.594, -0.92, 2.277], [-3.188, 1.841, 2.277], [-4.783, 4.602, 2.277], [-4.783, -2.761, 2.917], [-6.377, 0.0, 2.917], [-3.188, 0.0, 2.917], [-4.783, 2.761, 2.917], [0.0, 0.0, 2.917], [-1.594, 2.761, 2.917], [-3.188, 5.522, 2.917], [-4.792, -2.755, 4.869], [-6.375, -0.002, 4.911], [-3.202, -0.003, 4.877], [-4.783, 2.749, 4.906], [0.004, 0.002, 4.906], [-1.592, 2.748, 4.871], [-3.192, 5.521, 4.87], [-6.372, -3.665, 5.508], [-1.607, 4.584, 5.478], [-4.776, -0.933, 5.522], [-6.379, 1.838, 5.515], [-1.613, -0.919, 5.48], [-3.17, 1.827, 5.508], [-4.797, 4.611, 5.464], [-0.128, 0.059, 8.026], [-4.764, -2.799, 8.229], [-4.798, 4.629, 7.407], [-6.415, -0.123, 8.04], [-6.363, -3.649, 7.476], [-1.63, 4.568, 7.43], [-3.136, 1.816, 7.479], [-6.38, 1.843, 7.615], [-1.65, -0.903, 7.434], [-3.199, 5.541, 8.017], [-4.778, -0.957, 7.516], [-4.649, 2.834, 8.004], [-3.216, 0.002, 8.192], [-1.572, 2.765, 8.168], [-6.356, 1.89, 9.755], [-3.274, 5.51, 9.917], [-1.681, -1.021, 10.796], [-4.772, 2.838, 10.006], [-3.194, -0.016, 10.13], [-1.437, 2.839, 10.114], [-4.905, -1.091, 11.06], [-1.649, 8.258, 10.065], [-6.525, 0.055, 10.052], [-1.743, 4.678, 10.78], [-4.949, 4.68, 10.564], [-6.352, -3.761, 10.886], [-3.145, 1.919, 11.28], [-7.198, 1.764, 12.514], [-3.2, 5.485, 12.969], [-4.169, -2.189, 13.744], [-4.796, 0.557, 13.658], [-6.155, -3.899, 13.469], [-0.773, 4.212, 14.339], [-2.041, -0.09, 14.517], [-4.651, 3.409, 14.595], [-7.173, 1.555, 15.422], [-3.859, -1.868, 16.256], [-2.398, 2.55, 16.255], [-4.736, 0.805, 16.986], [-5.952, -3.975, 16.534], [-2.81, 5.465, 17.004], [-1.903, -0.055, 17.749], [-4.939, 3.594, 18.02], [-6.631, -1.311, 17.689], [-7.22, 1.96, 19.136], [-2.221, 2.5, 19.213], [-4.125, -1.996, 19.167], [-4.429, 0.786, 20.39], [-6.115, -3.778, 20.713], [-2.986, 5.363, 20.001], [-1.718, -0.345, 21.512], [-5.0, 3.519, 21.408], [-6.787, -0.765, 21.332]]}, "structure_relaxed_in_r2scan": {"lattice_angstrom": [[-1.594, 8.284, 0.0], [-6.377, -5.523, 0.0], [-2.533, -0.935, 38.914]], "species": ["Au", "Au", "Au", "Er", "Er", "Er", "Au", "Au", "Au", "N", "Er", "Er", "Er", "Er", "N", "N", "N", "N", "N", "N", "N", "Ga", "Ga", "Ga", "Ga", "Ga", "Ga", "Ga", "N", "N", "N", "N", "N", "N", "N", "Ga", "Ga", "Ga", "Ga", "Ga", "Ga", "Ga", "N", "N", "N", "N", "N", "N", "N", "Ga", "Ga", "Ga", "Ga", "Ga", "Ga", "Ga", "N", "N", "N", "N", "N", "N", "N", "Ga", "Ga", "Ga", "Ga", "Ga", "Ga", "Ga", "N", "N", "N", "N", "N", "N", "N", "Ga", "Ga", "Ga", "Ga", "Ga", "Ga", "Ga", "N", "N", "N", "N", "N", "N", "N", "Ga", "Ga", "Ga", "Ga", "Ga", "Ga", "Ga", "N", "N", "N", "N", "N", "N", "N", "Ga", "Ga", "Ga", "Ga", "Ga", "Ga", "Ga", "Ga", "Ga", "N", "Ga", "N", "N", "N", "N", "N", "Ga", "N", "Ga", "Ga", "Ga", "Ga", "N", "Ga", "N", "N", "N", "Er", "N", "N", "Ga", "Ga", "Ga", "Er", "Er", "Au", "Ga", "Au", "Au", "Er", "Er", "Er", "Au", "Au", "Au", "Er", "Er", "Er", "Au", "Au", "Au", "Er", "Er", "Er", "Au", "Au", "Au", "Er", "Er", "Er"], "cartesian_positions_angstrom": [[-3.377, 7.394, -17.091], [-6.314, -1.947, -16.979], [-4.785, 2.716, -16.491], [-2.111, 1.77, -15.67], [-5.365, 5.523, -15.653], [-6.74, 0.672, -15.408], [-2.824, 4.425, -14.647], [-2.004, -0.905, -14.261], [-5.828, -4.643, -14.73], [-5.864, 0.746, -13.448], [-5.01, 2.725, -13.165], [-4.56, -0.84, -12.591], [-1.554, 6.166, -12.332], [-1.412, 1.12, -12.283], [-3.216, 0.036, -10.822], [-4.809, 2.799, -10.83], [-0.031, -0.033, -10.857], [-4.744, -2.617, -10.768], [-3.076, 5.518, -10.699], [-1.558, 2.68, -10.69], [-6.388, -0.039, -10.679], [-4.749, 4.667, -10.212], [-1.643, -0.949, -10.042], [-3.252, 1.884, -10.076], [-6.349, 1.861, -10.09], [-6.24, -3.62, -10.045], [-4.808, -0.888, -9.885], [-1.574, 4.492, -9.985], [-4.776, 4.615, -8.168], [-3.198, 1.85, -8.117], [-1.6, -0.902, -8.102], [-6.375, 1.851, -8.131], [-6.343, -3.682, -8.106], [-4.772, -0.899, -8.001], [-1.582, 4.586, -8.051], [-4.784, 2.792, -7.485], [-1.585, 8.286, -7.472], [-3.197, 5.517, -7.483], [-4.747, -2.774, -7.446], [-6.39, 0.024, -7.434], [-3.171, 0.031, -7.428], [-1.584, 2.744, -7.46], [-4.776, -2.761, -5.501], [-6.377, 0.011, -5.493], [-3.18, 0.009, -5.491], [-4.78, 2.769, -5.524], [0.004, 0.001, -5.519], [-1.589, 2.756, -5.509], [-3.189, 5.527, -5.521], [-6.373, -3.683, -4.866], [-1.596, 4.603, -4.872], [-4.78, -0.916, -4.867], [-6.372, 1.851, -4.866], [-1.587, -0.921, -4.867], [-3.188, 1.85, -4.864], [-4.776, 4.605, -4.866], [-6.377, -3.682, -2.917], [-1.594, 4.602, -2.917], [-4.783, -0.92, -2.917], [-6.377, 1.841, -2.917], [-1.594, -0.92, -2.917], [-3.188, 1.841, -2.917], [-4.783, 4.602, -2.917], [-4.783, -2.761, -2.277], [-6.377, 0.0, -2.277], [-3.188, 0.0, -2.277], [-4.783, 2.761, -2.277], [0.0, 0.0, -2.277], [-1.594, 2.761, -2.277], [-3.188, 5.522, -2.277], [-4.783, -2.761, -0.32], [-6.377, 0.0, -0.32], [-3.188, 0.0, -0.32], [-4.783, 2.761, -0.32], [0.0, 0.0, -0.32], [-1.594, 2.761, -0.32], [-3.188, 5.522, -0.32], [-6.377, -3.682, 0.32], [-1.594, 4.602, 0.32], [-4.783, -0.92, 0.32], [-6.377, 1.841, 0.32], [-1.594, -0.92, 0.32], [-3.188, 1.841, 0.32], [-4.783, 4.602, 0.32], [-6.377, -3.682, 2.277], [-1.594, 4.602, 2.277], [-4.783, -0.92, 2.277], [-6.377, 1.841, 2.277], [-1.594, -0.92, 2.277], [-3.188, 1.841, 2.277], [-4.783, 4.602, 2.277], [-4.783, -2.761, 2.917], [-6.377, 0.0, 2.917], [-3.188, 0.0, 2.917], [-4.783, 2.761, 2.917], [0.0, 0.0, 2.917], [-1.594, 2.761, 2.917], [-3.188, 5.522, 2.917], [-4.782, -2.773, 4.867], [-6.356, -0.008, 4.872], [-3.177, -0.014, 4.874], [-4.769, 2.747, 4.868], [0.017, -0.01, 4.87], [-1.575, 2.737, 4.867], [-3.18, 5.519, 4.867], [-6.36, -3.704, 5.53], [-1.58, 4.583, 5.478], [-4.766, -0.941, 5.518], [-6.364, 1.834, 5.519], [-1.575, -0.919, 5.516], [-3.172, 1.828, 5.514], [-4.781, 4.591, 5.485], [0.035, -0.048, 8.177], [-4.753, -2.809, 8.152], [-4.78, 4.584, 7.423], [-6.379, -0.033, 8.061], [-6.348, -3.731, 7.503], [-1.576, 4.57, 7.406], [-3.155, 1.825, 7.461], [-6.348, 1.828, 7.479], [-1.561, -0.919, 7.471], [-3.173, 5.495, 8.013], [-4.757, -0.957, 7.487], [-4.736, 2.76, 8.094], [-3.164, -0.005, 8.132], [-1.56, 2.753, 8.11], [-6.151, 1.744, 10.679], [-3.214, 5.472, 9.906], [-1.665, -1.047, 10.712], [-4.722, 2.817, 10.018], [-3.151, -0.024, 10.06], [-1.418, 2.821, 10.03], [-4.832, -1.095, 10.96], [-1.522, 8.193, 10.238], [-6.436, -0.014, 9.976], [-1.646, 4.666, 10.727], [-4.776, 4.602, 10.787], [-6.274, -3.698, 10.776], [-3.051, 1.884, 11.164], [-7.8, 2.274, 12.863], [-3.7, 5.906, 12.957], [-4.802, -1.767, 13.795], [-5.207, 0.949, 13.279], [-6.851, -3.387, 13.33], [-1.216, 4.727, 14.187], [-2.529, 0.169, 14.432], [-4.934, 3.663, 14.402], [-7.298, 1.88, 15.719], [-3.908, -1.941, 16.128], [-2.687, 2.778, 15.984], [-4.882, 0.768, 16.764], [-6.307, -3.587, 16.345], [-2.945, 5.569, 16.895], [-2.029, 0.087, 17.432], [-5.277, 3.649, 17.445], [-6.873, -1.018, 18.019], [-7.318, 2.062, 18.858], [-2.543, 2.546, 18.928], [-4.201, -1.99, 18.948], [-4.584, 0.832, 20.158], [-6.27, -3.753, 20.352], [-3.131, 5.388, 19.801], [-1.935, -0.257, 21.154], [-5.159, 3.601, 21.199], [-6.92, -0.816, 20.968]]}}, {"contact_face": "(110)", "contact_strains_percent": [6.3, -6.3], "area_angstrom2": 70.4, "formula": "Au22Er24Ga73N73", "electron_barrier_eV": 1.25, "hole_barrier_eV": 1.91, "interface_energy_J_per_m2": 0.77, "rough_electron_barrier_at_the_opposite_face_eV": 0.55, "depth_of_the_deepest_atom_whose_bonding_differs_from_the_bulks_angstrom": 5.2, "k_mesh": [4, 2, 1], "largest_force_eV_per_angstrom": 0.121, "relaxation_settled": true, "thickest_mixed_layer_angstrom": 3.1, "contact_atoms": 46, "contact_atoms_over_3.6_angstrom_from_the_semiconductors": 19, "structure_from_the_learned_potential": {"lattice_angstrom": [[-6.377, 0.0, 0.0], [3.188, -11.045, 0.0], [-0.78, -2.421, 39.928]], "species": ["Au", "Au", "Er", "Er", "Er", "Au", "Au", "Er", "N", "Au", "Ga", "Au", "Er", "Er", "Er", "Er", "N", "N", "N", "N", "N", "N", "N", "N", "Ga", "Ga", "Ga", "Ga", "Ga", "Ga", "Ga", "Ga", "N", "N", "N", "N", "N", "N", "N", "N", "Ga", "Ga", "Ga", "Ga", "Ga", "Ga", "Ga", "Ga", "N", "N", "N", "N", "N", "N", "N", "N", "Ga", "Ga", "Ga", "Ga", "Ga", "Ga", "Ga", "Ga", "N", "N", "N", "N", "N", "N", "N", "N", "Ga", "Ga", "Ga", "Ga", "Ga", "Ga", "Ga", "Ga", "N", "N", "N", "N", "N", "N", "N", "N", "Ga", "Ga", "Ga", "Ga", "Ga", "Ga", "Ga", "Ga", "N", "N", "N", "N", "N", "N", "N", "N", "Ga", "Ga", "Ga", "Ga", "Ga", "Ga", "Ga", "Ga", "N", "N", "N", "N", "N", "N", "N", "N", "Ga", "Ga", "Ga", "Ga", "Ga", "Ga", "Ga", "Ga", "Ga", "N", "N", "N", "Ga", "Ga", "N", "N", "N", "N", "Ga", "Ga", "Ga", "Ga", "N", "Ga", "Ga", "Ga", "N", "N", "N", "N", "N", "Ga", "Ga", "N", "Ga", "Ga", "N", "N", "Er", "Er", "Er", "Er", "Ga", "Au", "Au", "Au", "Au", "Ga", "Er", "Au", "Er", "Er", "Au", "Er", "Au", "Au", "Er", "Au", "Er", "Au", "Er", "Au", "Er", "Au", "Er", "Au", "Er", "Au", "Er", "Au", "Er", "Au"], "cartesian_positions_angstrom": [[-2.558, -10.89, -16.006], [-3.524, -2.924, -15.82], [-1.464, -8.139, -15.747], [-2.717, -0.041, -15.53], [-4.948, -5.501, -15.711], [-1.589, -5.226, -15.248], [1.702, -8.401, -15.567], [-0.339, -2.395, -14.87], [-1.646, -0.992, -13.766], [-1.157, -9.85, -13.494], [-3.265, -7.019, -13.726], [-4.943, -4.197, -13.243], [2.361, -10.229, -12.74], [-3.425, -1.57, -12.465], [0.046, -7.444, -12.355], [-1.811, -4.644, -12.277], [-0.071, -5.56, -10.86], [-1.676, -2.811, -10.849], [1.579, -8.312, -10.854], [-3.166, -0.073, -10.741], [3.164, -10.99, -10.725], [-4.754, -2.694, -10.709], [-1.493, -8.264, -10.695], [-3.131, -5.481, -10.646], [0.044, -3.639, -10.146], [1.655, -6.412, -10.114], [-3.126, -9.135, -10.068], [-1.557, -0.96, -10.052], [0.025, -9.302, -10.031], [-4.852, -0.864, -10.004], [-1.607, -6.486, -9.936], [-3.253, -3.649, -9.94], [-0.004, -3.683, -8.177], [1.59, -6.44, -8.162], [-3.18, -9.18, -8.124], [-1.581, -0.941, -8.118], [0.023, -9.228, -8.1], [-4.792, -0.901, -8.082], [-1.588, -6.446, -8.041], [-3.198, -3.671, -8.042], [1.6, -8.274, -7.468], [0.015, -5.508, -7.467], [3.179, -11.023, -7.455], [-4.808, -2.748, -7.449], [-1.574, -8.302, -7.44], [-3.174, -0.017, -7.446], [-1.579, -2.77, -7.448], [-3.2, -5.527, -7.439], [-1.588, -8.29, -5.505], [-3.193, -5.526, -5.506], [-4.792, -2.758, -5.512], [1.597, -8.278, -5.524], [0.008, -5.517, -5.524], [-1.588, -2.764, -5.511], [0.005, -11.05, -5.509], [-0.004, 0.008, -5.515], [-3.188, -9.199, -4.862], [1.593, -6.443, -4.86], [0.001, -3.683, -4.856], [0.009, -9.207, -4.863], [-1.589, -6.442, -4.868], [-3.191, -3.679, -4.867], [-4.785, -0.916, -4.864], [-1.59, -0.922, -4.861], [-3.188, -9.204, -2.917], [1.594, -6.443, -2.917], [0.0, -3.682, -2.917], [0.0, -9.204, -2.917], [-1.594, -6.443, -2.917], [-3.188, -3.682, -2.917], [-4.783, -0.92, -2.917], [-1.594, -0.92, -2.917], [-1.594, -8.284, -2.277], [-3.188, -5.522, -2.277], [-4.783, -2.761, -2.277], [1.594, -8.284, -2.277], [0.0, -5.522, -2.277], [-1.594, -2.761, -2.277], [0.0, -11.045, -2.277], [0.0, 0.0, -2.277], [-1.594, -8.284, -0.32], [-3.188, -5.522, -0.32], [-4.783, -2.761, -0.32], [1.594, -8.284, -0.32], [0.0, -5.522, -0.32], [-1.594, -2.761, -0.32], [0.0, -11.045, -0.32], [0.0, 0.0, -0.32], [-3.188, -9.204, 0.32], [1.594, -6.443, 0.32], [0.0, -3.682, 0.32], [0.0, -9.204, 0.32], [-1.594, -6.443, 0.32], [-3.188, -3.682, 0.32], [-4.783, -0.92, 0.32], [-1.594, -0.92, 0.32], [-3.188, -9.204, 2.277], [1.594, -6.443, 2.277], [0.0, -3.682, 2.277], [0.0, -9.204, 2.277], [-1.594, -6.443, 2.277], [-3.188, -3.682, 2.277], [-4.783, -0.92, 2.277], [-1.594, -0.92, 2.277], [-1.594, -8.284, 2.917], [-3.188, -5.522, 2.917], [-4.783, -2.761, 2.917], [1.594, -8.284, 2.917], [0.0, -5.522, 2.917], [-1.594, -2.761, 2.917], [0.0, -11.045, 2.917], [0.0, 0.0, 2.917], [-1.641, -8.296, 4.886], [-3.162, -5.524, 4.888], [-4.757, -2.77, 4.898], [1.525, -8.256, 4.851], [-0.009, -5.518, 4.893], [-1.58, -2.759, 4.884], [0.015, -11.037, 4.884], [0.007, -0.024, 4.871], [-3.257, -9.206, 5.51], [1.603, -6.403, 5.488], [0.01, -3.678, 5.524], [-0.057, -9.203, 5.515], [-1.586, -6.468, 5.553], [-3.151, -3.693, 5.53], [-4.749, -0.924, 5.487], [-1.596, -0.931, 5.505], [-1.516, -2.744, 8.173], [-1.53, -6.494, 7.528], [1.69, -6.473, 7.478], [-4.717, -0.849, 7.483], [1.841, -8.391, 7.634], [-3.138, -10.934, 7.81], [-1.544, -0.896, 7.509], [0.064, -9.191, 7.514], [0.054, -3.684, 7.487], [-3.099, -3.682, 7.5], [-4.714, -2.738, 8.059], [0.084, -5.544, 8.146], [-3.106, -5.54, 8.188], [-1.4, -8.235, 8.377], [-3.128, -9.234, 8.671], [0.081, -11.001, 8.235], [0.171, -3.642, 10.67], [-3.145, -3.685, 10.732], [0.077, -5.468, 10.065], [-4.662, -2.741, 9.948], [-3.024, -5.526, 10.128], [0.214, -10.921, 10.168], [-1.325, -8.192, 10.375], [-3.065, -9.179, 10.566], [-1.431, -6.317, 10.942], [-1.486, -2.686, 10.226], [0.137, -9.221, 11.093], [-1.577, -0.898, 11.088], [1.83, -8.453, 11.571], [3.19, -10.904, 11.429], [1.665, -6.249, 11.447], [-4.552, -1.017, 11.39], [-1.458, -3.475, 13.479], [2.491, -9.834, 13.328], [-0.736, -6.457, 13.7], [-0.862, -8.996, 13.571], [-4.859, -3.663, 12.971], [-2.695, -0.883, 13.66], [-3.227, -5.707, 13.964], [-5.116, -1.669, 14.568], [1.159, -4.713, 15.914], [0.814, -7.619, 16.67], [-2.412, -7.333, 16.17], [-0.445, -10.324, 16.035], [2.775, -9.943, 16.602], [-1.038, -1.687, 16.428], [-3.992, -2.07, 16.893], [-1.968, -4.432, 16.597], [-2.766, -3.242, 19.307], [0.382, -3.441, 18.655], [-5.408, -0.628, 18.991], [-2.328, -0.28, 18.816], [-0.585, -6.126, 18.886], [-3.837, -5.834, 18.542], [2.121, -8.655, 19.194], [-1.24, -8.942, 18.513], [-1.34, -0.893, 21.676], [-4.37, -1.368, 21.673], [-0.767, -9.512, 21.302], [2.525, -9.165, 22.126], [0.76, -4.071, 21.678], [-2.194, -3.716, 22.178], [-2.634, -6.514, 21.896], [0.669, -6.974, 21.389]]}, "structure_relaxed_in_r2scan": {"lattice_angstrom": [[-6.377, 0.0, 0.0], [3.188, -11.045, 0.0], [-0.632, -2.408, 39.446]], "species": ["Au", "Au", "Er", "Er", "Er", "Au", "Au", "Er", "N", "Au", "Ga", "Au", "Er", "Er", "Er", "Er", "N", "N", "N", "N", "N", "N", "N", "N", "Ga", "Ga", "Ga", "Ga", "Ga", "Ga", "Ga", "Ga", "N", "N", "N", "N", "N", "N", "N", "N", "Ga", "Ga", "Ga", "Ga", "Ga", "Ga", "Ga", "Ga", "N", "N", "N", "N", "N", "N", "N", "N", "Ga", "Ga", "Ga", "Ga", "Ga", "Ga", "Ga", "Ga", "N", "N", "N", "N", "N", "N", "N", "N", "Ga", "Ga", "Ga", "Ga", "Ga", "Ga", "Ga", "Ga", "N", "N", "N", "N", "N", "N", "N", "N", "Ga", "Ga", "Ga", "Ga", "Ga", "Ga", "Ga", "Ga", "N", "N", "N", "N", "N", "N", "N", "N", "Ga", "Ga", "Ga", "Ga", "Ga", "Ga", "Ga", "Ga", "N", "N", "N", "N", "N", "N", "N", "N", "Ga", "Ga", "Ga", "Ga", "Ga", "Ga", "Ga", "Ga", "Ga", "N", "N", "N", "Ga", "Ga", "N", "N", "N", "N", "Ga", "Ga", "Ga", "Ga", "N", "Ga", "Ga", "Ga", "N", "N", "N", "N", "N", "Ga", "Ga", "N", "Ga", "Ga", "N", "N", "Er", "Er", "Er", "Er", "Ga", "Au", "Au", "Au", "Au", "Ga", "Er", "Au", "Er", "Er", "Au", "Er", "Au", "Au", "Er", "Au", "Er", "Au", "Er", "Au", "Er", "Au", "Er", "Au", "Er", "Au", "Er", "Au", "Er", "Au"], "cartesian_positions_angstrom": [[-2.468, -10.981, -15.891], [-3.419, -2.98, -15.71], [-1.337, -8.269, -15.642], [-2.649, -0.155, -15.443], [-4.81, -5.517, -15.547], [-1.345, -5.339, -15.114], [1.755, -8.473, -15.432], [-0.288, -2.415, -14.785], [-1.586, -1.057, -13.665], [-1.077, -9.891, -13.438], [-3.131, -7.131, -13.65], [-4.88, -4.113, -13.193], [2.441, -10.274, -12.787], [-3.361, -1.577, -12.431], [0.072, -7.44, -12.374], [-1.845, -4.655, -12.276], [-0.092, -5.568, -10.842], [-1.694, -2.813, -10.844], [1.578, -8.303, -10.855], [-3.178, -0.084, -10.716], [3.157, -10.987, -10.741], [-4.765, -2.695, -10.693], [-1.487, -8.253, -10.685], [-3.136, -5.484, -10.623], [0.029, -3.649, -10.168], [1.638, -6.413, -10.124], [-3.129, -9.13, -10.103], [-1.557, -0.954, -10.066], [0.024, -9.297, -10.057], [-4.859, -0.867, -10.021], [-1.607, -6.489, -9.934], [-3.264, -3.653, -9.944], [-0.011, -3.686, -8.171], [1.584, -6.441, -8.152], [-3.182, -9.181, -8.13], [-1.582, -0.943, -8.11], [0.023, -9.228, -8.099], [-4.799, -0.901, -8.077], [-1.591, -6.446, -8.021], [-3.202, -3.671, -8.03], [1.6, -8.278, -7.48], [0.01, -5.51, -7.47], [3.176, -11.02, -7.464], [-4.816, -2.747, -7.461], [-1.576, -8.306, -7.453], [-3.179, -0.018, -7.461], [-1.582, -2.771, -7.454], [-3.205, -5.529, -7.446], [-1.589, -8.291, -5.504], [-3.195, -5.524, -5.501], [-4.795, -2.756, -5.51], [1.596, -8.277, -5.522], [0.006, -5.515, -5.516], [-1.59, -2.763, -5.506], [0.003, -11.05, -5.51], [-0.007, 0.01, -5.512], [-3.19, -9.198, -4.866], [1.591, -6.443, -4.864], [-0.001, -3.682, -4.86], [0.007, -9.207, -4.869], [-1.591, -6.443, -4.874], [-3.194, -3.678, -4.872], [-4.788, -0.914, -4.87], [-1.593, -0.92, -4.866], [-3.188, -9.204, -2.917], [1.594, -6.443, -2.917], [0.0, -3.682, -2.917], [0.0, -9.204, -2.917], [-1.594, -6.443, -2.917], [-3.188, -3.682, -2.917], [-4.783, -0.92, -2.917], [-1.594, -0.92, -2.917], [-1.594, -8.284, -2.277], [-3.188, -5.522, -2.277], [-4.783, -2.761, -2.277], [1.594, -8.284, -2.277], [0.0, -5.522, -2.277], [-1.594, -2.761, -2.277], [0.0, -11.045, -2.277], [0.0, 0.0, -2.277], [-1.594, -8.284, -0.32], [-3.188, -5.522, -0.32], [-4.783, -2.761, -0.32], [1.594, -8.284, -0.32], [0.0, -5.522, -0.32], [-1.594, -2.761, -0.32], [0.0, -11.045, -0.32], [0.0, 0.0, -0.32], [-3.188, -9.204, 0.32], [1.594, -6.443, 0.32], [0.0, -3.682, 0.32], [0.0, -9.204, 0.32], [-1.594, -6.443, 0.32], [-3.188, -3.682, 0.32], [-4.783, -0.92, 0.32], [-1.594, -0.92, 0.32], [-3.188, -9.204, 2.277], [1.594, -6.443, 2.277], [0.0, -3.682, 2.277], [0.0, -9.204, 2.277], [-1.594, -6.443, 2.277], [-3.188, -3.682, 2.277], [-4.783, -0.92, 2.277], [-1.594, -0.92, 2.277], [-1.594, -8.284, 2.917], [-3.188, -5.522, 2.917], [-4.783, -2.761, 2.917], [1.594, -8.284, 2.917], [0.0, -5.522, 2.917], [-1.594, -2.761, 2.917], [0.0, -11.045, 2.917], [0.0, 0.0, 2.917], [-1.64, -8.294, 4.876], [-3.161, -5.521, 4.882], [-4.753, -2.765, 4.885], [1.526, -8.253, 4.834], [-0.006, -5.514, 4.887], [-1.581, -2.76, 4.875], [0.013, -11.029, 4.869], [0.009, -0.04, 4.839], [-3.26, -9.222, 5.536], [1.607, -6.411, 5.492], [0.017, -3.673, 5.527], [-0.051, -9.193, 5.516], [-1.585, -6.468, 5.558], [-3.154, -3.687, 5.543], [-4.748, -0.918, 5.497], [-1.597, -0.926, 5.5], [-1.505, -2.707, 8.161], [-1.527, -6.463, 7.534], [1.694, -6.454, 7.472], [-4.73, -0.822, 7.482], [1.834, -8.378, 7.668], [-3.152, -10.823, 7.719], [-1.544, -0.868, 7.479], [0.051, -9.172, 7.506], [0.063, -3.66, 7.479], [-3.106, -3.654, 7.503], [-4.72, -2.705, 8.104], [0.093, -5.516, 8.153], [-3.108, -5.511, 8.192], [-1.416, -8.22, 8.376], [-3.155, -9.189, 8.718], [0.08, -10.989, 8.225], [0.149, -3.597, 10.738], [-3.095, -3.632, 10.733], [0.121, -5.432, 10.065], [-4.655, -2.703, 10.003], [-3.031, -5.504, 10.144], [0.226, -10.895, 10.167], [-1.276, -8.171, 10.353], [-3.017, -9.135, 10.588], [-1.399, -6.293, 10.878], [-1.466, -2.646, 10.144], [0.195, -9.182, 11.067], [-1.549, -0.896, 11.085], [1.871, -8.379, 11.581], [3.223, -10.888, 11.413], [1.683, -6.187, 11.468], [-4.512, -0.967, 11.378], [-1.545, -3.434, 13.568], [2.505, -9.795, 13.252], [-1.05, -6.671, 13.465], [-0.937, -9.192, 13.497], [-5.087, -3.628, 13.06], [-2.625, -0.823, 13.664], [-3.316, -5.57, 13.981], [-5.009, -1.474, 14.502], [1.299, -4.46, 15.993], [0.856, -7.344, 16.573], [-2.403, -7.151, 16.145], [-0.237, -10.092, 16.031], [2.93, -9.8, 16.376], [-0.945, -1.523, 16.328], [-3.859, -1.802, 16.772], [-1.801, -4.289, 16.549], [-2.668, -3.067, 19.07], [0.485, -3.233, 18.534], [-5.306, -0.409, 18.824], [-2.208, -0.15, 18.704], [-0.488, -5.94, 18.766], [-3.737, -5.692, 18.544], [2.178, -8.531, 18.939], [-1.203, -8.728, 18.389], [-1.172, -0.937, 21.431], [-4.209, -1.319, 21.388], [-0.495, -9.506, 21.076], [2.762, -9.225, 21.861], [1.05, -4.085, 21.389], [-1.917, -3.802, 21.812], [-2.427, -6.598, 21.641], [0.913, -6.959, 21.11]]}}], "notes_on_the_results": {"notes": ["in all of its cells the two crystals have mixed, so the interface isn't abrupt: the barrier there is that of the mixed layer found, and not of the contact's own crystal and face, and the interface energy includes the heat of that reaction, as far as this thin cell and short search let it go", "the search could add or remove atoms at the chemical potentials given, as if from a reservoir, and the interface energy includes what that gained; had the two crystals been their only source, with pure elements left over, the same cells would give 1.05 J/m², or less if those elements reacted in turn"]}, "run_times": ["structure search with the learned potential PET-MAD, 2 runs (165 to 192 atoms): 772 to 1,132 s each on 16 vCPUs (AMD EPYC, Intel Xeon).", "r²SCAN relaxation in our DFT code, 2 runs (165 to 192 atoms): 571 to 813 s each on 16 vCPUs (AMD EPYC).", "r²SCAN single point in our DFT code (165 atoms): 2,187 s on 16 vCPUs (Intel Xeon).", "r²SCAN single point in our DFT code (192 atoms): 249 s on 16 vCPUs (AMD EPYC)."]}